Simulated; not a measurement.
{"formula": "Mg6RuZn12", "space_group": "R-3", "property": "relaxed structure and formation energy", "method": {"name": "r²SCAN", "program": "dft", "known_error": "On alloys and other crystals with few anions or none in our tests, it missed measured formation enthalpies by 0.05 eV per atom and volumes by 1.5% on average. Its competing phases and elements may have used any of our builds. Put on one zero, their energies agreed within 0.13 meV per atom in nine of ten, but about one magnetic run in fifty ended in another state."}, "notes": ["A learned potential took the relaxation's first steps, and DFT finished it. No distortion of lower symmetry was looked for, except any that an order of spins or orbitals brings, so the crystal may be unstable against one.", "The hull is built from a list of measured and predicted phases of these elements, in the same method. Most of those were relaxed by a learned potential and then loosely by DFT, which in a few left the potential's cell as it was.", "In our tests the cohesive energies of 22 transition metals missed by 0.4 eV per atom on average, and a compound carries its elements' errors in proportion.", "The states at the Fermi level are averaged over about 0.1 eV.", "A label such as Zn1 counts that element's sites, in the structure's order.", "The formation energy is relative to hcp Mg, hcp Ru and hcp Zn.", "Our list of phases has no other structure of this formula, so none was compared."], "structure": {"cell": {"a": 9.911, "c": 11.031}, "sites": [["Mg", "18f", 0.0282, 0.4296, 0.7134], ["Ru", "3a", 0, 0, 0], ["Zn", "18f", 0.0458, 0.1744, 0.8125], ["Zn", "18f", 0.053, 0.8696, 0.4037]], "relaxed_in": "r²SCAN", "before_relaxation": {"source": "a calculated one from the Alexandria database", "space_group": "R-3", "cell": {"a": 10.01, "c": 11.196}, "sites": [["Mg", "18f", 0.028, 0.4307, 0.7139], ["Ru", "3a", 0, 0, 0], ["Zn", "18f", 0.0458, 0.1757, 0.8125], ["Zn", "18f", 0.0551, 0.8685, 0.4039]]}}, "values": {"formation_energy_eV_per_atom": -0.09, "energy_above_hull_meV_per_atom": 95, "cohesive_energy_eV_per_atom": 1.89, "band_gap_eV": 0.0, "states_at_fermi_level_per_eV_per_atom": 0.29, "unenhanced_sommerfeld_coefficient_mJ_per_K2_per_mol_of_atoms": 0.67, "density_g_per_cm3": 5.48, "volume_Å3_per_atom": 16.46, "magnetic_order": "none", "dimensions_of_bonding": 3, "is_polar": false, "nearest_neighbours_Å": {"Zn–Zn": 2.53, "Ru–Zn": 2.59, "Mg–Zn": 2.76}, "neighbours": {"Mg": "9 Zn at 2.76 to 2.95 Å, 1 Ru at 2.80 Å and 2 Mg at 2.94 Å", "Ru": "6 Zn at 2.59 Å and 6 Mg at 2.80 Å [icosahedron]", "Zn1": "4 Zn (1 at 2.53, 2 at 2.69 and 1 at 2.89 Å), 1 Ru at 2.59 Å and 5 Mg at 2.79 to 2.94 Å", "Zn2": "6 Zn at 2.53 to 3.10 Å and 4 Mg at 2.76 to 2.95 Å"}, "lowest_mixture_of_other_formulas": [{"formula": "MgZn2", "space_group": "P6_3/mmc", "share_of_atoms": 0.677, "formation_energy_eV_per_atom": -0.165, "structure_is_from": "the Materials Project"}, {"formula": "Mg2RuZn3", "space_group": "R-3m", "share_of_atoms": 0.271, "formation_energy_eV_per_atom": -0.238, "structure_is_from": "Alexandria"}, {"formula": "RuZn6", "space_group": "Fm-3m", "share_of_atoms": 0.053, "formation_energy_eV_per_atom": -0.162, "structure_is_from": "OQMD"}], "energy_above_that_mixture_meV_per_atom": 95}, "notes_on_the_results": {"notes": ["No lower state came from starting with parallel or opposed spins."]}, "run_times": {"relaxation_and_ground_state": ["The learned potential PET-MAD, first guess at the structure, which DFT may not use (19 atoms): 15 s on 4 vCPUs (AMD EPYC).", "r²SCAN single point, 3 runs (19 atoms): from 17 s (54 k-points, spin-polarised) to 22 s (128 k-points, light settings) on 4 vCPUs, summing to 59 s.", "r²SCAN single point, 6 runs: from 6 s (19 atoms, 5×5×5 k-mesh, spin-polarised, light settings) to 22 s (38 atoms, 4×4×4 k-mesh, spin-polarised, light settings) on 16 vCPUs, summing to 71 s.", "r²SCAN relaxation (19 atoms, 128 k-points, 5 steps): 8 s on 16 vCPUs (AMD EPYC).", "r²SCAN single point with band energies (19 atoms, 160 k-points, bands at 136 k-points): 14 s on 16 vCPUs (AMD EPYC).", "Together these used 30 vCPU-minutes."]}}